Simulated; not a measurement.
{"formula": "Li5AgCl6", "space_group": "C2/m", "property": "band gap", "method": {"name": "HSE06, without phonons or spin–orbit coupling, but for the values that name the coupling", "program": "dft"}, "notes": ["Coordinates of k are in the reciprocal axes of the conventional cell."], "structure": {"cell": {"a": 6.397, "b": 11.073, "c": 6.383, "beta": 109.64}, "sites": [["Li", "2a", 0, 0, 0], ["Li", "4g", 0, 0.3348, 0], ["Li", "4h", 0, 0.1684, 0.5], ["Ag", "2d", 0, 0.5, 0.5], ["Cl", "4i", 0.2393, 0, 0.7639], ["Cl", "8j", 0.2395, 0.1745, 0.2453]], "relaxed_in": "r²SCAN", "starting_structure": "a calculated one from the Alexandria database"}, "values": {"band_gap_eV": 5.24, "gap_type": "indirect", "valence_top_at": "zone-boundary point k = (0, 1, 0)", "conduction_bottom_at": "Γ", "least_direct_gap_eV": 5.5, "least_direct_gap_at": "Γ", "band_gap_with_spin_orbit_eV": 5.22}, "ground_state": {"method": "r²SCAN", "program": "dft", "energy_above_hull_meV_per_atom": 15, "band_gap_eV": 4.35, "magnetic_order": "none"}, "notes_on_the_results": {"notes": ["The gap with spin–orbit coupling is HSE06's, less the 0.02 eV that the coupling takes from the gap in r²SCAN on this structure."], "on_the_method": {"known_error": "In our tests on ten ionic halides to which it gave 4 to 6 eV, HSE06 was 1.1 to 2.6 eV narrower than the measured band gap."}}, "run_times": {"this_property": ["HSE06 single point with band energies (12 atoms, 3×3×3 k-mesh, bands at 5 k-points): 12 s on 16 vCPUs (Intel Xeon).", "r²SCAN+SOC single point with band energies (12 atoms, 36 k-points, with a search for the band edges over many further k-points): 17 s on 16 vCPUs (Intel Xeon).", "Together these used 7.7 vCPU-minutes.", "Of these, the runs added for a study of the band edges with spin–orbit coupling (methods run: r²SCAN+SOC) used 4.5 vCPU-minutes.", "A calculation may also rest on runs that weren't added for it."]}}